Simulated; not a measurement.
{"formula": "CeNpN2Te", "space_group": "I4mm", "property": "band gap", "method": {"name": "HSE06, without phonons or spin–orbit coupling", "program": "dft", "known_error": "We have no test on such magnets, and in our tests on four magnetic dioxides of actinides HSE06 missed the measured gap by 0.3 eV on average."}, "notes": ["Whether the gap is direct is judged in the zone of the magnetic cell, which is twice as large as the crystal's primitive cell and folds its bands.", "Spin–orbit coupling, which is left out, splits a partly filled f shell, and may change this gap markedly.", "The remaining notes are on the crystal's structure and ground state.", "A partly filled 5f shell has several states in r²SCAN, and a calculation can end in one that is up to 0.1 eV per atom above the lowest, with another gap and another ranking of the magnetic orders.", "The ground state's moments on neptunium are the spins alone, without the orbital moments that spin–orbit coupling brings. The real moments on neptunium, and their order, may be quite different, or they may vanish.", "r²SCAN puts the filled 5f levels of neptunium too high and the empty ones too low, so the real gap may be much wider than r²SCAN's.", "r²SCAN can choose the wrong magnetic order, or give one to a crystal that really has none."], "caution": "The crystal's structure or ground state is in some doubt; see the notes after the results.", "values": {"band_gap_eV": 1.27, "gap_type": "indirect", "least_direct_gap_eV": 1.32, "band_gap_with_spin_orbit_eV": null}, "structure": {"cell": {"a": 3.972, "c": 12.82}, "sites": [["Ce", "2a", 0, 0, 0], ["Np", "2a", 0, 0, 0.3276], ["N", "4b", 0, 0.5, 0.4089], ["Te", "2a", 0, 0, 0.6598]], "relaxed_in": "r²SCAN", "starting_structure": "a calculated one from the Alexandria database"}, "ground_state": {"method": "r²SCAN", "program": "dft", "energy_above_hull_meV_per_atom": 8, "band_gap_eV": 0.56, "band_gap_with_spin_orbit_eV": 0.43, "magnetic_order": "antiferromagnetic", "kind_of_order_is_decided_in_this_method": false}, "notes_on_the_results": {"notes": ["HSE06 with spin–orbit coupling isn't set up here for magnets. The change that the coupling makes in r²SCAN would leave a gap of 1.13 eV, but what it does to this partly filled shell there needn't hold in HSE06.", "The remaining notes are on the crystal's structure and ground state.", "The magnetic order is undecided, since the states that were compared may fill their orbitals differently.", "A distortion to a lower symmetry strains the crystal by up to 1.9% and shifts atoms by up to 0.09 Å, which is averaged out in the structure that is given."]}, "run_times": {"this_property": ["HSE06 single point with band energies, 2 runs (10 atoms, 48 k-points, bands at 7 k-points, spin-polarised): 19 to 20 min each on 16 vCPUs (Intel Xeon).", "PBEsol+U single point, 2 runs (10 atoms, 12 k-points, spin-polarised): 34 s to 4.2 min each on 4 vCPUs (Intel Xeon).", "PBEsol+U search for the lowest filling of the orbitals (10 atoms, 12 k-points, spin-polarised, light settings): 6.6 min on 4 vCPUs (Intel Xeon).", "HSE06 single point with band energies, with its SCF unconverged (10 atoms, 48 k-points, bands at 7 k-points, spin-polarised): 4.3 min on 16 vCPUs (Intel Xeon).", "Together these used 12 vCPU-hours."]}}